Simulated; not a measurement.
{"series": "Ag adatoms on Ta(110), under strain", "what_changes": "the biaxial strain", "about": "These values are gathered from the members' own records, and the series may have further members that aren't given here. A pair of members is compared in the methods that have both. The methods disagree on it if two put it in opposite orders, each by more than any stated margin, and it's otherwise too close to tell if one is within that margin. Signs are counted likewise. A percentage is null where the mean size is within the margin. Agreement between methods doesn't show that they're right.", "quantities": [{"quantity": "barrier for hopping, in the easiest direction, in eV", "methods_and_checks": [{"for": ["3% of biaxial compression", "1.5% of biaxial compression", "1.5% of biaxial tension", "3% of biaxial tension"], "about": "Plane-wave PAW in the DFT code. Sites and paths were searched on a learned potential that was corrected to each member's first method, and were converged in every semilocal one, while any hybrid's values are single points. A barrier for hopping is the highest saddle on the lowest route that was found from the adatom's lowest site to a copy of it, less that site's energy. On flat faces, mostly of metals, r²SCAN+rVV10's barriers have a median error of 26% against 87 measurements, which misses our mark of 20%. No strained, capped, alloyed or partly covered metal was among them."}, {"for": ["no strain"], "about": "Plane-wave PAW in the DFT code. Sites and paths were searched on a learned potential that was corrected to each member's first method, and were converged in every semilocal one, while any hybrid's values are single points. A barrier for hopping is the highest saddle on the lowest route that was found from the adatom's lowest site to a copy of it, less that site's energy. On flat faces, mostly of metals, r²SCAN+rVV10's barriers have a median error of 26% against 87 measurements, which misses our mark of 20%."}], "members": [{"member": "3% of biaxial compression", "r²SCAN+rVV10": 0.27, "PBEsol": 0.273, "RPBE": 0.221}, {"member": "1.5% of biaxial compression", "r²SCAN+rVV10": 0.273, "PBEsol": 0.284, "RPBE": 0.228}, {"member": "no strain", "r²SCAN+rVV10": 0.283, "PBEsol": 0.297, "RPBE": 0.235}, {"member": "1.5% of biaxial tension", "r²SCAN+rVV10": 0.291, "PBEsol": 0.304, "RPBE": 0.24}, {"member": "3% of biaxial tension", "note": "Its own record lists a doubt.", "r²SCAN+rVV10": 0.299, "PBEsol": 0.31, "RPBE": 0.244}], "agreement": {"margin": 0.02, "all methods": {"on_each_member's_sign": {"agree": 5, "disagree": 0}, "on_each_pair's_order": {"agree": 1, "disagree": 0, "too_close_to_tell": 9}}, "PBEsol against r²SCAN+rVV10": {"on_each_member's_sign": {"agree": 5, "disagree": 0}, "on_each_pair's_order": {"agree": 3, "disagree": 0, "too_close_to_tell": 7}, "mean_difference": 0.0104, "mean_absolute_difference_as_percent_of_the_mean_size": 3.7, "mean_absolute_difference_in_changes_between_members_as_percent_of_their_mean_size": null}, "RPBE against r²SCAN+rVV10": {"on_each_member's_sign": {"agree": 5, "disagree": 0}, "on_each_pair's_order": {"agree": 1, "disagree": 0, "too_close_to_tell": 9}, "mean_difference": -0.0496, "mean_absolute_difference_as_percent_of_the_mean_size": 17.5, "mean_absolute_difference_in_changes_between_members_as_percent_of_their_mean_size": null}}}, {"quantity": "adsorption energy, in eV", "methods_and_checks": ["Plane-wave PAW in the DFT code. Sites and paths were searched on a learned potential that was corrected to each member's first method, and were converged in every semilocal one, while any hybrid's values are single points. An adsorption energy is from the clean slab and the free atom, and is negative where the atom binds. Against 26 measured adsorption energies of metal atoms, nearly all on metals, r²SCAN+rVV10's median error is 26% (0.53 eV; always guessing the measured median gives 15%), and it binds too strongly in 21. That misses our mark of 10%."], "members": [{"member": "3% of biaxial compression", "r²SCAN+rVV10": -3.513, "PBEsol": -3.386, "RPBE": -2.641}, {"member": "1.5% of biaxial compression", "r²SCAN+rVV10": -3.488, "PBEsol": -3.36, "RPBE": -2.613}, {"member": "no strain", "r²SCAN+rVV10": -3.476, "PBEsol": -3.372, "RPBE": -2.607}, {"member": "1.5% of biaxial tension", "r²SCAN+rVV10": -3.451, "PBEsol": -3.379, "RPBE": -2.59}, {"member": "3% of biaxial tension", "note": "Its own record lists a doubt.", "r²SCAN+rVV10": -3.432, "PBEsol": -3.356, "RPBE": -2.568}], "agreement": {"margin": 0.02, "all methods": {"on_each_member's_sign": {"agree": 5, "disagree": 0}, "on_each_pair's_order": {"agree": 2, "disagree": 0, "too_close_to_tell": 8}}, "PBEsol against r²SCAN+rVV10": {"on_each_member's_sign": {"agree": 5, "disagree": 0}, "on_each_pair's_order": {"agree": 2, "disagree": 0, "too_close_to_tell": 8}, "mean_difference": 0.101, "mean_absolute_difference_as_percent_of_the_mean_size": 2.9, "mean_absolute_difference_in_changes_between_members_as_percent_of_their_mean_size": 81.9}, "RPBE against r²SCAN+rVV10": {"on_each_member's_sign": {"agree": 5, "disagree": 0}, "on_each_pair's_order": {"agree": 7, "disagree": 0, "too_close_to_tell": 3}, "mean_difference": 0.868, "mean_absolute_difference_as_percent_of_the_mean_size": 25.0, "mean_absolute_difference_in_changes_between_members_as_percent_of_their_mean_size": 18.1}}}]}